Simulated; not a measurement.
{"formula": "Cd5SeS4", "space_group": "R3m", "property": "point defect", "of": {"defect": "interstitial S"}, "method": {"name": "HSE06 supercell at one k-point, with the atoms held where r²SCAN+rVV10 left them after a search in PBEsol, and corrected for its size", "program": "VASP 6.6.1, with our DFT code for the band gap and the permittivities, and pydefect 0.10.1 for the correction", "known_error": "This sort of defect wasn't checked systematically, but donors' levels deeper than 0.1 eV were 0.3 eV from measured ones on average, and anion vacancies' 0.5 eV."}, "notes": ["Charges from +2 to −2 were calculated, in a supercell of 70 atoms whose images lie 11.0 Å apart. There, at one k-point, VASP relaxed 17 defect structures with PBEsol, and then, with r²SCAN+rVV10, the best at each charge that the defect held. A relaxation stops, often at its first step in the second functional, once it is predicted to gain under 4 meV more in the first or 8 meV in the second, and that gain is counted. One that runs out of steps may have up to 50 meV left. The size correction (after Kumagai and Oba) uses a static permittivity of 9.1 to 9.2 by axis.", "Each charge's spin was chosen in PBEsol, at a k-point that splits degenerate levels, so a higher one may be the true one. Only a few of its possible places were calculated, so a lower one may have been missed. Only the nearest neighbours are listed, so longer bonds may be left out.", "The remaining notes are on the crystal's structure and ground state.", "The gap in r²SCAN+rVV10 is typically 20 to 30% too narrow, by our tests."], "caution": "Some of these results are doubtful; see the notes after them.", "values": {"host_band_gap_eV": 1.71, "stable_charges": [2, 1, 0], "transition_levels": [{"charges": "+2/+1", "above_valence_band_eV": 0.05, "below_conduction_band_eV": 1.67}, {"charges": "+1/0", "above_valence_band_eV": 0.28, "below_conduction_band_eV": 1.43}]}, "structure": {"cell": {"a": 4.171, "c": 51.133}, "sites": [["Cd", "3a", 0, 0, 0], ["Cd", "3a", 0, 0, 0.1965], ["Cd", "3a", 0, 0, 0.3987], ["Cd", "3a", 0, 0, 0.5955], ["Cd", "3a", 0, 0, 0.7976], ["Se", "3a", 0, 0, 0.6471], ["S", "3a", 0, 0, 0.0494], ["S", "3a", 0, 0, 0.2461], ["S", "3a", 0, 0, 0.4483], ["S", "3a", 0, 0, 0.8472]], "relaxed_in": "r²SCAN+rVV10", "starting_structure": "a calculated one from the Alexandria database"}, "ground_state": {"method": "r²SCAN+rVV10", "program": "our DFT code", "energy_above_hull_meV_per_atom": 7, "magnetic_order": "none"}, "notes_on_the_results": {"notes": ["VASP then ran HSE06 on three of the defect's structures and on the perfect cell, with the atoms held. Those are the states that were stable in r²SCAN or might become so, and the hybrid hasn't tested any other charge. The valence-band top is the perfect cell's highest level, moved by r²SCAN's step from its k-point to the true top, and the gap of 1.7 eV is HSE06's by our DFT code.", "As the Fermi level rises through the gap, the defect's charge goes from +2 to +1, then 0. (+2/+1) lies 0.05 eV above the valence-band top and 1.67 eV below the conduction-band bottom. (+1/0) lies 0.28 eV above the valence-band top and 1.43 eV below the conduction-band bottom. No negative state was found to be stable in the gap.", "Counting from the valence-band top, the study from r²SCAN+rVV10's energies, in the same gap, has (+1/0) at 0.31 eV.", "At a charge of 0, it has 1 S at 2.07 Å and 1 Cd at 2.50 Å, and one S atom has moved 1.2 Å away from it. At a charge of +1, with one unpaired electron and 70% of the atoms' spin on two S, it has 1 S at 2.01 Å, and one S atom has moved 0.8 Å away from it. At a charge of +2, it has 1 S at 2.06 Å and 1 Se at 2.31 Å, and 2 Cd atoms have moved 0.7 to 0.9 Å away from it.", "So near the valence-band top, and at so high a charge, (+2/+1) may not lie in the gap at all, given the error of the correction for the cell's size.", "The charge +1 is stable by only 0.12 eV, which is within this method's error, so it may not be stable at all. The level (+2/+1) lies so near the valence-band top that the charge +2 may not be stable."]}, "run_times": {"this_property": ["Our DFT code, r²SCAN single point, 2 runs (10 atoms): 5 s (49 k-points) and 12 s (196 k-points) on 4 vCPUs (Intel Xeon).", "Our DFT code, r²SCAN single point with band energies, 3 runs (10 atoms): from 11 s (100 k-points, bands at 4 k-points) to 26 s (49 k-points, bands at 3 k-points) on 4 vCPUs (Intel Xeon), summing to 53 s.", "Our DFT code, HSE06 single point (10 atoms, 100 k-points): 60 s on 16 vCPUs (Intel Xeon).", "Our DFT code, r²SCAN DFPT Γ-point phonons, permittivity and Born charges with their ground state (10 atoms, 121 k-points, 864-point k-mesh for the field's response in a reduced basis): 24 min on 16 vCPUs (Intel Xeon).", "pydefect, finite-size charge corrections, 18 runs: 2 to 3 s each on 4 vCPUs (Intel Xeon), summing to 40 s.", "Its runs, timed or not, include those on the perfect crystal, and the semilocal search for the defect's structures."]}}